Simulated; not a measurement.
{"formula": "MnFe3Te4", "space_group": "Cm", "property": "electric field gradients and quadrupole couplings", "method": {"name": "r²SCAN", "program": "dft", "known_error": "In our tests on 74 crystals, none a known magnet or with a U, 83 quadrupole couplings lay typically 10% from the measured ones, but small ones can be far off, and in four salts with nearly degenerate d orbitals Fe's Mössbauer splittings were mostly 1.6 to 3 times too large."}, "notes": ["The gradients are for atoms at rest. Vzz is the tensor's principal value of largest size. A coupling is the size of eQVzz/h, for the isotope's tabulated quadrupole moment Q (Stone, IAEA, INDC(NDS)-0833, 2021). A site's number counts its element's sites in the structure's order.", "Spin–orbit coupling is left out, which can move the gradients at and beside Te. In our tests it moved some heavy elements' by next to nothing, and Bi's in Bi₂Se₃ by over half.", "The gradients are those of the magnetic state, whose order, uneven filling of the orbitals or slight distortion can give a site a gradient or an asymmetry that the structure's symmetry forbids. Where it makes a site's atoms differ, the largest is given. An NQR line leaves out the hyperfine field of that order, which would split it.", "The remaining notes are on the crystal's structure and ground state.", "r²SCAN's large moments can open a gap in a chalcogenide or pnictide of Fe, Co or Ni that is really a metal, as FeSe is, though a real gap may also be over twice as wide.", "r²SCAN can choose the wrong magnetic order, or give one to a crystal that really has none."], "caution": "Some of these results are doubtful; see the notes after them.", "values": {"sites": {"Mn": {"Vzz_1e21_V_per_m2": 2.07, "asymmetry": 0.23, "Vzz_axis": "at 21° to its shortest bond (to Te)", "isotope": "55Mn", "quadrupole_coupling_size_MHz": 16.5, "highest_NQR_line_MHz": 4.9}, "Fe1": {"Vzz_1e21_V_per_m2": 11.7, "asymmetry": 0.11}, "Fe2": {"Vzz_1e21_V_per_m2": 10.9, "asymmetry": 0.5}, "Te1": {"Vzz_1e21_V_per_m2": 3.39, "asymmetry": 0.47}, "Te2": {"Vzz_1e21_V_per_m2": 4.62, "asymmetry": 0.31}, "Te3": {"Vzz_1e21_V_per_m2": 7.13, "asymmetry": 0.81}}}, "structure": {"cell": {"a": 8.335, "b": 8.451, "c": 6.155, "beta": 91.94}, "sites": [["Mn", "2a", 0, 0, 0], ["Fe", "2a", 0.0187, 0, 0.5086], ["Fe", "4b", 0.2696, 0.2561, 0.0052], ["Te", "2a", 0.2694, 0, 0.2554], ["Te", "2a", 0.7511, 0, 0.2734], ["Te", "4b", 0.0135, 0.2598, 0.742]], "relaxed_in": "r²SCAN", "starting_structure": "a guess, made by putting other elements into a known structure and scaling its cell"}, "ground_state": {"method": "r²SCAN", "program": "dft", "energy_above_hull_meV_per_atom": 102, "magnetic_order": "antiferromagnetic", "kind_of_order_is_decided_in_this_method": false}, "notes_on_the_results": {"notes": ["By Löwdin's projections, Mn's d orbitals hold 5.63 electrons, and dxy + dx²−y² − (dxz + dyz)/2 − dz² is +0.07, with z along the axis of Vzz. These counts move charge from anions to cations, so they compare only between sites with like neighbours, and to about 0.03 electron. A positive imbalance makes Vzz more positive, but uneven p orbitals, which aren't counted, often outweigh it.", "Where the asymmetry is near 1, Vzz's sign and axis say little.", "The remaining notes are on the crystal's structure and ground state.", "The crystal's relaxation began in space group P-43m with 8 atoms in the primitive cell, and didn't keep that symmetry.", "The magnetic order is undecided, since the states that were compared may fill their orbitals differently."]}, "run_times": {"this_property": ["r²SCAN single point with electric field gradients (16 atoms, 96 k-points, spin-polarised): 2.1 min on 16 vCPUs (AMD EPYC).", "r²SCAN single point (16 atoms, 96 k-points, spin-polarised): 2.4 min on 16 vCPUs (AMD EPYC).", "Together these used 72 vCPU-minutes."]}}